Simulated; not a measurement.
{"kind": "the pinning of a ferroelectric domain wall by a point defect", "material": "LiTaO₃", "phase": "the lithium niobate structure (R3c, on hexagonal axes), whose non-polar parent is R-3c", "condition": "on its own relaxed lattice", "wall": "180° wall on (11-20), the Y wall", "defect": "Nb in place of Li, with a charge of +4", "site": "at (0.25, 0.25, 0.25) of the non-polar parent's rhombohedral cell", "method": "Plane-wave PAW DFT at 0 K, with no applied field and no zero-point energy, in our DFT code, whose builds are named with the runs below. The main method is r²SCAN+rVV10, on whose forces the structures were relaxed. The periodic cell has 220 sites and two walls, and is 28 Å long. Its vectors are held at the clean cell's, midway through a step. The defect repeats every 8.9 Å along the wall, one to 81 Å², and every energy is for that area. A uniform background balances its charge, with no correction. Its images make a charged sheet, whose field can attract a wall that is more polarisable than a domain. One wall was put at 4 places, 2.6 Å apart. At each, the defect began on its own site, wherever the switching had carried that, and its diffusion wasn't searched. Deep in a domain the defect lies 9.0 Å or more from either wall. Each time DFT relaxed it, the learned potential PET-MAD then relaxed 11 shaken copies, and DFT tried the lowest other forms that it found, and those from the wall's other places, if any. Switching carries the defect along, and a wall that leaves it behind wasn't calculated. A wall's stated distance leaves out any slide or lean of under a fifth of a step. At its lowest place, the host's moves and any empty site count from a clean cell whose wall lies only about there, which can shift them by 0.1 Å or more. A climbing elastic band joins each place to the next. It began on the clean wall's path, and on another too where PET-MAD found a lower one from other orders of the moving rows. The values in r²SCAN, PBEsol, LDA and HSE06 are single points on the main method's structures, stretched to each one's own lattice, which tend to agree better than separate relaxations would. VASP 6.6.1 repeated the main method's points, with its own PAW potentials at 600 eV, and a roughly converged run put another spin state of one structure 3.7 eV higher. Our DFT code's energies are on a shifted 2×2×1 k-mesh, at a cutoff of 540 eV (510 in HSE06). Its search for lower electronic states was on for each of those points, which were closed shells, without spin.", "numerical_checks": "For 55 cases in AlN, GaN and ZnO, a cell of 1.5 or 2 times the area, with longer columns, changed 54 bindings by 0.012 eV on average (7% of their mean size, and 0.15 eV at most, though some under 0.04 eV rose by half or more), and one by 0.22 eV, or 46% (GaN's N vacancy with a charge of +3, which took another form in the wider cell). But the barrier through the defect, less the clean wall's, fell in 46 of the 47 that have one, on average by about 100% of its mean size, and in nine enough to change its sign. For three defects in PbTiO₃, at 2.25 times the area, those two changes were 27% and 87%. For six at HfO₂'s Pbca wall, at twice the area, they were 7% and 104%, and for a charged vacancy the second changed sign. At another of HfO₂'s (010) walls three bindings fell by 8 to 38%, most for a charged vacancy that had held the wall partway through a step. So barriers, and such bindings, hold only for the cell that is named. Other walls of fluorites, and the niobates, hadn't been compared so. In 16 cases VASP's bindings on the same structures differed by 4% on average. Three times as many shaken copies changed none of 15 defects in AlN, HfO₂ and PbTiO₃ by over 1 meV, but shakes can miss a lower form altogether. Only fluorites can have had such starts, and the method says if they did. ", "series": ["The 180° wall on (11-20), the Y wall, in LiTaO₃, on its own relaxed lattice, with a defect at (0.25, 0.25, 0.25) of the non-polar parent's rhombohedral cell, in a supercell of 220 sites, changing the defect"], "lab_check": "No measured barrier or binding energy was found, nor any directly measured wall energy, so those are unchecked. The main method met all three marks on walls' structure, which were set beforehand. Across LiNbO₃'s Y wall Nb's shift changes by 55.5 pm, against an imaged 55 (1% more), and goes from −90% to +90% in 4.8 Å, against 2.6 to 5.2 (arXiv:1807.06525). The Y wall is 11% lower than the X wall, and is the one that real domains favour (as quoted in arXiv:1611.02059).", "doubts": ["Some of these results are doubtful; see the notes after them."], "frame": "The wall lies in the xy plane, with the domain A above it and B below, and a step moves it upwards, so that B grows. From the non-polar parent, A's cations are shifted against its anions towards +x, and B's towards −x, and at a 90° wall both towards +z as well. A row is a line of atoms along x.", "meanings": "The binding energy is how far the lowest of the wall's places lies below the defect deep in the domain that it prefers. It's about zero or negative for a defect that repels the wall. The highest climb is the largest rise from any place to a later one as the wall passes, where steps beyond those calculated are taken to have the clean barrier.", "binding_energy_eV": {"r²SCAN+rVV10": 0.046, "r²SCAN": 0.046, "PBEsol": 0.036, "LDA": 0.036, "HSE06": 0.047, "r²SCAN+rVV10 in VASP": 0.04}, "energy_deep_in_B_less_that_deep_in_A_eV": {"r²SCAN+rVV10": 0.0, "r²SCAN": 0.0, "PBEsol": 0.0, "LDA": 0.0, "HSE06": 0.0, "r²SCAN+rVV10 in VASP": -0.001}, "clean_wall's_barrier_eV": {"r²SCAN+rVV10": 0.13, "r²SCAN": 0.116, "PBEsol": 0.105, "LDA": 0.126, "HSE06": 0.099, "r²SCAN+rVV10 in VASP": 0.137}, "barrier_of_the_step_through_the_defect_upwards_and_downwards_eV": {"r²SCAN+rVV10": [1.05, 1.069], "r²SCAN": [1.089, 1.103], "PBEsol": [0.988, 1.007], "LDA": [0.928, 0.957], "HSE06": [1.173, 1.187], "r²SCAN+rVV10 in VASP": [1.038, 1.059]}, "highest_climb_to_pass_the_defect_upwards_and_downwards_eV": {"r²SCAN+rVV10": [1.113, 1.069], "r²SCAN": [1.144, 1.103], "PBEsol": [1.044, 1.008], "LDA": [0.994, 0.958], "HSE06": [1.215, 1.187], "r²SCAN+rVV10 in VASP": [1.103, 1.063]}, "agreement": "The methods agree on the sign of the defect's binding energy to the wall, and span 23% of the largest value. The methods agree on the sign of the barrier of the step through the defect, as the mean of its two directions, less the clean wall's, and span 24% of the largest value. The methods agree on the sign of the highest climb to pass the defect, in the harder direction, less the clean wall's barrier, and span 22% of the largest value.", "as_the_wall_passes": {"states": ["defect deep in A", "wall 3.9 Å below the defect", "top of band 1", "wall 1.3 Å below the defect", "top of band 2", "wall 1.3 Å above the defect", "top of band 3", "wall 3.8 Å above the defect", "defect deep in B"], "energies_eV": {"r²SCAN+rVV10": [0.0, -0.046, 0.03, 0.017, 1.067, -0.002, 0.099, 0.004, 0.0], "r²SCAN": [0.0, -0.046, 0.019, 0.01, 1.098, -0.005, 0.086, 0.003, 0.0], "PBEsol": [0.0, -0.036, 0.029, 0.02, 1.008, 0.001, 0.077, 0.006, 0.0], "LDA": [0.0, -0.036, 0.043, 0.03, 0.958, 0.001, 0.094, 0.006, 0.0], "HSE06": [0.0, -0.047, -0.001, -0.005, 1.168, -0.019, 0.062, 0.001, 0.0], "r²SCAN+rVV10 in VASP": [0.0, -0.041, 0.043, 0.024, 1.062, 0.003, 0.111, 0.008, -0.001]}}, "in_r²SCAN+rVV10": {"clean_wall_energy_mJ_per_m2": 84, "single_domain": {"lattice_Å": {"a": 5.117, "c": 13.766}, "change_of_polarisation_as_the_wall_passes_by_Berry_phases_µC_per_cm2": 121.4}, "deep_in_A": {"Nb in place of Li": {"distances_to_the_nearest_counter_ions_Å": [1.9, 1.91, 1.92, 2.07, 2.09, 2.13], "Bader_charge": 2.86}, "furthest_move_of_a_host_atom": "Ta, by 0.25 Å"}, "deep_in_B": {"Nb in place of Li": {"distances_to_the_nearest_counter_ions_Å": [1.9, 1.91, 1.92, 2.07, 2.09, 2.14], "Bader_charge": 2.85}, "furthest_move_of_a_host_atom": "Ta, by 0.25 Å"}, "at_the_lowest_of_the_wall's_places": {"Nb in place of Li": {"distances_to_the_nearest_counter_ions_Å": [1.9, 1.91, 1.92, 2.06, 2.09, 2.14], "Bader_charge": 2.85}, "furthest_move_of_a_host_atom": "Ta, by 0.22 Å"}}, "from_the_last_filled_level_to_the_first_empty_one_on_the_k-mesh_deep_in_A_deep_in_B_and_at_the_lowest_place_eV": {"r²SCAN+rVV10": [3.47, 3.47, 3.45], "HSE06": [4.41, 4.41, 4.39], "with_the_walls_and_no_defect": {"r²SCAN+rVV10": 4.18, "HSE06": 5.21}}, "structure_in_r²SCAN+rVV10": {"about": "The atoms within 3.9 Å of the defect at the lowest of the wall's places, in Å from it.", "atoms": ["Nb 0.000 0.000 0.000", "O -0.721 1.518 0.877", "O -0.699 -1.576 0.823", "O -0.660 -0.002 -1.802", "O 1.463 0.148 1.449", "O 1.490 1.159 -0.900", "O 1.491 -1.405 -0.634", "Ta 3.049 -0.035 -0.055", "Ta 0.605 1.564 2.688", "Ta 0.614 1.498 -2.752", "Ta 0.629 -3.137 -0.039", "O -0.699 0.034 3.144", "O -0.654 2.717 -1.636", "O -0.697 -2.817 -1.564", "O -2.990 -0.214 1.575", "O -2.990 1.520 -0.706", "O -2.997 -1.322 -1.050", "Ta -1.775 -1.488 2.688", "Ta -1.809 3.068 -0.136", "Ta -1.793 -1.631 -2.687", "Li 2.057 -1.525 -2.606", "Li 2.260 2.902 -0.023", "Li 2.211 -1.494 2.549", "Li -2.416 -2.894 -0.041", "Li -2.387 1.415 -2.636", "O 1.570 2.971 1.849", "Li -2.453 1.485 2.552", "O 1.589 -3.154 1.591"]}, "notes_on_the_results": {"doubts": ["The potential steps by 0.01 V at the wall, and the periodic cell distorts that, which can move this charged defect's energies by about 0.02 eV."]}, "run_times": ["r²SCAN+rVV10 relaxation of the unit cell in our DFT code, with starts or steps proposed by the learned potential PET-MAD, and its Berry phases (10 atoms): 64 s on 8 vCPUs (AMD EPYC).", "r²SCAN+rVV10 relaxations and elastic bands of a clean wall in our DFT code, with starts or steps proposed by the learned potential PET-MAD (110 atoms): 1,452 s on 8 vCPUs (AMD EPYC).", "r²SCAN+rVV10 single points in our DFT code, with a search for lower electronic states, 3 runs (110 to 220 atoms): 702 to 3,240 s each on 16 vCPUs (AMD EPYC, Intel Xeon).", "r²SCAN+rVV10 relaxations and elastic bands of the clean wall in the defect's cell, in our DFT code, with starts or steps proposed by the learned potential PET-MAD (220 atoms): 5,614 s on 32 vCPUs (Intel Xeon).", "r²SCAN+rVV10 relaxations of the defect with the wall at one place, in our DFT code, with starts or steps proposed by the learned potential PET-MAD, 6 runs (220 atoms): 537 to 1,293 s each on 16 vCPUs (Intel Xeon).", "r²SCAN+rVV10 relaxations in our DFT code, where the defect's forms at the wall's places differed, from each other's: 7 s on 16 vCPUs (Intel Xeon).", "r²SCAN+rVV10 elastic bands of one step of the wall, in our DFT code, with starts or steps proposed by the learned potential PET-MAD, 3 runs (220 atoms): 4,313 to 6,275 s each on 16 vCPUs (Intel Xeon).", "r²SCAN relaxation of the unit cell in our DFT code, with starts or steps proposed by the learned potential PET-MAD, and its Berry phases (10 atoms): 80 s on 8 vCPUs (AMD EPYC).", "r²SCAN single points in our DFT code, with a search for lower electronic states, 2 runs (220 atoms): 1,797 to 2,292 s each on 16 vCPUs (AMD EPYC, AMD EPYC 9755).", "PBEsol relaxation of the unit cell in our DFT code, with starts or steps proposed by the learned potential PET-MAD, and its Berry phases (10 atoms): 60 s on 8 vCPUs (AMD EPYC).", "PBEsol single points in our DFT code, with a search for lower electronic states, 2 runs (220 atoms): 469 to 534 s each on 16 vCPUs (AMD EPYC, AMD EPYC 9755).", "LDA relaxation of the unit cell in our DFT code, with starts or steps proposed by the learned potential PET-MAD, and its Berry phases (10 atoms): 52 s on 8 vCPUs (AMD EPYC).", "LDA single points in our DFT code, with a search for lower electronic states, 2 runs (220 atoms): 271 to 810 s each on 16 vCPUs (AMD EPYC, Intel Xeon).", "HSE06 relaxation of the unit cell in our DFT code, with starts or steps proposed by the learned potential PET-MAD (10 atoms): 95 s on 8 vCPUs (AMD EPYC).", "HSE06 single points in our DFT code, with a search for lower electronic states (220 atoms): 123 s on one H100.", "HSE06 single points in our DFT code, with a search for lower electronic states (220 atoms): 8,831 s on 32 vCPUs (Intel Xeon)."]}